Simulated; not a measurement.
{"formula": "HgGa4P4Se", "space_group": "R3m", "property": "point defect", "of": {"defect": "Li on Hg's site"}, "method": {"name": "HSE06 supercell at one k-point, with the atoms held where r²SCAN left them after a search in PBEsol, and corrected for its size", "program": "VASP 6.6.1, with our DFT code for the band gap and the permittivities, and pydefect 0.10.1 for the correction"}, "notes": ["Charges from +1 to −1 were calculated, in a supercell of 70 atoms whose images lie 10.3 Å apart. There, at one mean-value k-point, away from Γ, VASP relaxed eight defect structures with PBEsol, and then, with r²SCAN, the best at each charge that the defect held. A relaxation stops, often at its first step in the second functional, once it is predicted to gain under 4 meV more in the first or 8 meV in the second, and that gain is counted. One that runs out of steps may have up to 50 meV left. The size correction (after Kumagai and Oba) uses a static permittivity of 12.9 to 14.5 by axis.", "Only the nearest neighbours are listed, so longer bonds may be left out.", "A shallow level's depth isn't the hybrid's own, since the model takes its mass and permittivity from the study in r²SCAN.", "The remaining notes are on the crystal's structure and ground state.", "With spin–orbit coupling a gap in r²SCAN is usually too narrow, so it needn't be nearer the real one than the gap without."], "caution": "Some of these results are doubtful; see the notes after them.", "values": {"host_band_gap_eV": 1.63, "stable_charges": [0, -1], "transition_levels": [{"charges": "0/-1", "above_valence_band_eV": 0.05, "below_conduction_band_eV": 1.58, "kind": "shallow acceptor"}]}, "structure": {"cell": {"a": 3.904, "c": 49.27}, "sites": [["Hg", "3a", 0, 0, 0], ["Ga", "3a", 0, 0, 0.1919], ["Ga", "3a", 0, 0, 0.398], ["Ga", "3a", 0, 0, 0.5885], ["Ga", "3a", 0, 0, 0.795], ["P", "3a", 0, 0, 0.0494], ["P", "3a", 0, 0, 0.2399], ["P", "3a", 0, 0, 0.4461], ["P", "3a", 0, 0, 0.843], ["Se", "3a", 0, 0, 0.6374]], "relaxed_in": "r²SCAN", "starting_structure": "a calculated one, made by putting other elements into a structure from the Materials Project or the Crystallography Open Database and relaxing it with the learned potential PET-OMat"}, "ground_state": {"method": "r²SCAN", "program": "our DFT code", "energy_above_hull_meV_per_atom": 29, "magnetic_order": "none"}, "notes_on_the_results": {"notes": ["VASP then ran HSE06 on two of the defect's structures and on the perfect cell, with the atoms held. Those are the states that were stable in r²SCAN or might become so, and the hybrid hasn't tested any other charge. The valence-band top is the perfect cell's highest level, moved by r²SCAN's step from its k-point to the true top, and the gap of 1.6 eV is HSE06's by our DFT code. These values leave out spin–orbit coupling, which narrows the ground state's gap by 0.11 eV.", "As the Fermi level rises through the gap, the defect's charge goes from 0 to −1. (0/−1) is shallow: no deeper state of its hole was found, and a hydrogen-like model with a calculated band mass of 0.76 free-electron masses binds it by roughly 0.053 eV. No positive state was found to be stable in the gap.", "Counting from the valence-band top, the study from r²SCAN's energies, in the same gap, has (0/−1) shallow, about 0.053 eV from the valence-band top by a hydrogen-like model.", "At a charge of −1, it has 3 Se at 2.44 Å and 1 P at 2.47 Å, where Hg had 1 P at 2.43 Å and 3 Se at 2.68 Å.", "In HSE06 some of the charge is in a band at a charge of 0, so that state is left out.", "These further numbers aren't settled. A state at a charge of 0 isn't counted, since some of the charge is in a band. If it is counted, then by HSE06's own states, at 0 and −1, (0/−1) lies 0.11 eV above the valence-band top. The energy of so spread a hole depends on the cell. At its one k-point, the perfect crystal's highest filled level lies 0.10 eV below the valence-band top, and the hole gains up to 0.09 eV by exchange with itself.", "The remaining notes are on the crystal's structure and ground state.", "Without spin–orbit coupling, a narrow gap in r²SCAN of a compound of Sb, Te, Hg or Tl can be too wide as well as too narrow."], "on_the_method": {"known_error": "Only two deep acceptors' levels were checked, which were 0.06 and 0.13 eV deeper than measured."}}, "run_times": {"this_property": ["Our DFT code, r²SCAN single point (10 atoms, 49 k-points): 11 s on 4 vCPUs (AMD EPYC).", "Our DFT code, HSE06 single point with band energies (10 atoms, 100 k-points, bands at 2 k-points): 40 min on 16 vCPUs (AMD EPYC).", "Our DFT code, r²SCAN single point with band energies (10 atoms, 121 k-points, bands at 4 k-points): 13 s on 4 vCPUs (AMD EPYC).", "Our DFT code, r²SCAN DFPT Γ-point phonons, permittivity and Born charges with their ground state (10 atoms, 128 k-points, 1,024-point k-mesh for the density and further k-points of its own for the field's response): 2.3 min on 16 vCPUs (AMD EPYC).", "pydefect, finite-size charge corrections, 8 runs: 2 to 3 s each on 4 vCPUs, summing to 21 s.", "Its runs, timed or not, include those on the perfect crystal, and the semilocal search for the defect's structures."]}}